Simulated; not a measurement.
{"material": "amorphous Al₂Sn₂O₇ on GaN", "family": "amorphous insulators on GaN and silicon carbide", "design": {"channel": "GaN", "host": "Al", "guest": "Sn", "share": 0.5, "nitrogen": 0}, "what": "one periodic stack of amorphous Al₂Sn₂O₇ and GaN(0001), with two interfaces", "formula": "Al22Ga120Sn22H18N120O86", "method": "Quenched from the melt with the learned potential PET-MAD, and partly relaxed in r²SCAN with the channel's inner planes held. The barriers use this stack's line-up, HSE06 edges for the channel, and dielectric-dependent PBE0 edges for the vibrating glass. The channel is two mirrored halves, whose backs are capped with hydrogen and face each other across a gap.", "check_against_measurements": {"summary": "Barriers for holes were compared with 18 photoemission values from three groups, mostly of simple oxides on GaN. A change of insulator within one group's values was 0.63 eV off, against 1.03 eV for predicting no change, but among the metal oxides alone it was hardly better than predicting no change. Barriers for electrons failed the same check (1.6 eV off, no better than no change), and oxynitrides, the interface's own dipole and the other properties are unchecked.", "properties": {"barrier for holes": {"bar": "missed, with an error in a change of 0.63 eV, where 0.5 was allowed and predicting no change gives 1.03", "least_change_taken_as_resolved": "0.65 eV"}}, "failed": {"barrier for electrons": "an error in a change of 1.63 eV, against a bar of 0.50 and 1.60 for predicting no change"}}, "known_limit": "Against 12 measured cases on GaN and SiC, ten of this method's conduction edges were within about 0.8 eV, as often high as low. MgO's was about 3 eV too low, and that of an oxide of Al and Ti 1.5 eV too high. So a change in the barrier for electrons between insulators was no better than predicting none.", "caveats": ["By our own rule, a cell is partly crystallised if its cations' strongest Bragg peak is over half a perfect crystal's. Glassy ones have 0.15 to 0.4 of it, and some lie between.", "The hybrid's gaps of these glasses can miss those of real films by about 2 eV either way. Silica's is 9.9 eV against a measured 8.9 (Afanas'ev and Stesmans, 2000), and MgO's barriers on GaN are 2.3 eV for holes and 0.1 for electrons, against a measured 1.2 and 2.8 (Supardan and colleagues, 2019)."], "against_photoemission": "This very pair wasn't compared. In the check's Al₂O₃ on GaN, the insulator's conduction edge over the channel's valence edge is 0.13 eV above the median of 3 series of measurements (whose values span 0.8 eV), and the barrier for holes is within 0.1 eV of the median of 2 series of measurements (whose values span 0.8 eV). In the check's Al₀.₆₄Ti₀.₃₆O₁.₆₈ on GaN, the insulator's conduction edge over the channel's valence edge is 1.55 eV above one group's measured value, and the barrier for holes is 0.66 eV above one group's measured value. This design may miss by another amount.", "quench_ps": 13.8, "partly_crystallised": false, "strongest_bragg_peak_of_the_cations": 0.467, "barriers_ev": {"electrons": -0.411, "holes": 1.594}, "r2scan_gap_at_one_k_point_ev": 1.555, "largest_force_left_ev_angstrom": 0.045, "structure_from_learned_potential": {"lattice_angstrom": [[9.567, 5.524, 0.0], [-9.567, 5.524, 0.0], [0.0, 0.0, 45.98]], "sites_fractional": [["Ga", 0.999, 0.4976, 0.6081], ["Ga", 0.1719, 0.8335, 0.6118], ["Ga", 0.0035, 0.9959, 0.6134], ["Ga", 0.1629, 0.3272, 0.6081], ["Ga", 0.3345, 0.6671, 0.6088], ["Ga", 0.3356, 0.163, 0.6105], ["Ga", 0.4974, 0.4996, 0.6124], ["Ga", 0.6651, 0.8309, 0.6098], ["Ga", 0.4993, 0.9977, 0.6081], ["Ga", 0.6664, 0.331, 0.6107], ["Ga", 0.8303, 0.6628, 0.6095], ["Ga", 0.8324, 0.1652, 0.6096], ["N", 0.1662, 0.6658, 0.5957], ["N", 0.3334, 0.9981, 0.5953], ["N", 0.1673, 0.1612, 0.5964], ["N", 0.3314, 0.4968, 0.5965], ["N", 0.5015, 0.8328, 0.5948], ["N", 0.5001, 0.3344, 0.5975], ["N", 0.664, 0.6635, 0.5963], ["N", 0.8368, 0.9976, 0.5978], ["N", 0.6658, 0.1653, 0.5954], ["N", 0.8313, 0.4975, 0.5957], ["N", 0.0012, 0.8295, 0.5977], ["N", 0.9986, 0.3307, 0.595], ["Ga", 0.1668, 0.6673, 0.5537], ["Ga", 0.3329, 0.9996, 0.5535], ["Ga", 0.1665, 0.1649, 0.5541], ["Ga", 0.3337, 0.4997, 0.554], ["Ga", 0.5005, 0.8335, 0.5532], ["Ga", 0.5, 0.3338, 0.5546], ["Ga", 0.6658, 0.6658, 0.554], ["Ga", 0.8345, 0.9996, 0.5546], ["Ga", 0.6667, 0.1669, 0.5536], ["Ga", 0.8326, 0.4995, 0.5536], ["Ga", 0.0007, 0.8333, 0.5547], ["Ga", 0.9997, 0.333, 0.5531], ["N", 0.0, 0.5, 0.5398], ["N", 0.1667, 0.8333, 0.5398], ["N", 0.0, 0.0, 0.5398], ["N", 0.1667, 0.3333, 0.5398], ["N", 0.3333, 0.6667, 0.5398], ["N", 0.3333, 0.1667, 0.5398], ["N", 0.5, 0.5, 0.5398], ["N", 0.6667, 0.8333, 0.5398], ["N", 0.5, 0.0, 0.5398], ["N", 0.6667, 0.3333, 0.5398], ["N", 0.8333, 0.6667, 0.5398], ["N", 0.8333, 0.1667, 0.5398], ["Ga", 0.0, 0.5, 0.4972], ["Ga", 0.1667, 0.8333, 0.4972], ["Ga", 0.0, 0.0, 0.4972], ["Ga", 0.1667, 0.3333, 0.4972], ["Ga", 0.3333, 0.6667, 0.4972], ["Ga", 0.3333, 0.1667, 0.4972], ["Ga", 0.5, 0.5, 0.4972], ["Ga", 0.6667, 0.8333, 0.4972], ["Ga", 0.5, 0.0, 0.4972], ["Ga", 0.6667, 0.3333, 0.4972], ["Ga", 0.8333, 0.6667, 0.4972], ["Ga", 0.8333, 0.1667, 0.4972], ["N", 0.1667, 0.6667, 0.4833], ["N", 0.3333, 1.0, 0.4833], ["N", 0.1667, 0.1667, 0.4833], ["N", 0.3333, 0.5, 0.4833], ["N", 0.5, 0.8333, 0.4833], ["N", 0.5, 0.3333, 0.4833], ["N", 0.6667, 0.6667, 0.4833], ["N", 0.8333, 1.0, 0.4833], ["N", 0.6667, 0.1667, 0.4833], ["N", 0.8333, 0.5, 0.4833], ["N", 0.0, 0.8333, 0.4833], ["N", 1.0, 0.3333, 0.4833], ["Ga", 0.1667, 0.6667, 0.4408], ["Ga", 0.3333, 1.0, 0.4408], ["Ga", 0.1667, 0.1667, 0.4408], ["Ga", 0.3333, 0.5, 0.4408], ["Ga", 0.5, 0.8333, 0.4408], ["Ga", 0.5, 0.3333, 0.4408], ["Ga", 0.6667, 0.6667, 0.4408], ["Ga", 0.8333, 1.0, 0.4408], ["Ga", 0.6667, 0.1667, 0.4408], ["Ga", 0.8333, 0.5, 0.4408], ["Ga", 0.0, 0.8333, 0.4408], ["Ga", 1.0, 0.3333, 0.4408], ["N", 0.0, 0.5, 0.4268], ["N", 0.1667, 0.8333, 0.4268], ["N", 0.0, 0.0, 0.4268], ["N", 0.1667, 0.3333, 0.4268], ["N", 0.3333, 0.6667, 0.4268], ["N", 0.3333, 0.1667, 0.4268], ["N", 0.5, 0.5, 0.4268], ["N", 0.6667, 0.8333, 0.4268], ["N", 0.5, 0.0, 0.4268], ["N", 0.6667, 0.3333, 0.4268], ["N", 0.8333, 0.6667, 0.4268], ["N", 0.8333, 0.1667, 0.4268], ["Ga", 0.0, 0.5, 0.3843], ["Ga", 0.1667, 0.8333, 0.3843], ["Ga", 0.0, 0.0, 0.3843], ["Ga", 0.1667, 0.3333, 0.3843], ["Ga", 0.3333, 0.6667, 0.3843], ["Ga", 0.3333, 0.1667, 0.3843], ["Ga", 0.5, 0.5, 0.3843], ["Ga", 0.6667, 0.8333, 0.3843], ["Ga", 0.5, 0.0, 0.3843], ["Ga", 0.6667, 0.3333, 0.3843], ["Ga", 0.8333, 0.6667, 0.3843], ["Ga", 0.8333, 0.1667, 0.3843], ["N", 0.1667, 0.6667, 0.3704], ["N", 0.3333, 1.0, 0.3704], ["N", 0.1667, 0.1667, 0.3704], ["N", 0.3333, 0.5, 0.3704], ["N", 0.5, 0.8333, 0.3704], ["N", 0.5, 0.3333, 0.3704], ["N", 0.6667, 0.6667, 0.3704], ["N", 0.8333, 1.0, 0.3704], ["N", 0.6667, 0.1667, 0.3704], ["N", 0.8333, 0.5, 0.3704], ["N", 0.0, 0.8333, 0.3704], ["N", 1.0, 0.3333, 0.3704], ["H", 0.3333, 1.0, 0.3482], ["H", 0.1667, 0.1667, 0.3482], ["H", 0.3333, 0.5, 0.3482], ["H", 0.5, 0.8333, 0.3482], ["H", 0.6667, 0.6667, 0.3482], ["H", 0.6667, 0.1667, 0.3482], ["H", 0.8333, 0.5, 0.3482], ["H", 0.0, 0.8333, 0.3482], ["H", 1.0, 0.3333, 0.3482], ["Ga", 0.0002, 0.4949, 0.9994], ["Ga", 0.1614, 0.8275, 0.0012], ["Ga", 0.0015, 0.995, 0.9981], ["Ga", 0.1636, 0.3248, 0.9999], ["Ga", 0.3325, 0.6642, 0.0006], ["Ga", 0.3307, 0.1619, 0.9994], ["Ga", 0.4981, 0.4957, 0.0015], ["Ga", 0.6628, 0.8275, 0.999], ["Ga", 0.4977, 0.9928, 0.0001], ["Ga", 0.6628, 0.327, 0.9998], ["Ga", 0.8279, 0.6651, 0.9978], ["Ga", 0.831, 0.162, 0.0001], ["N", 0.1639, 0.6609, 0.0145], ["N", 0.3314, 0.9952, 0.0133], ["N", 0.1649, 0.1604, 0.0144], ["N", 0.329, 0.4946, 0.0135], ["N", 0.4989, 0.8292, 0.0149], ["N", 0.4976, 0.3276, 0.0144], ["N", 0.6645, 0.6632, 0.0146], ["N", 0.8328, 0.9952, 0.0123], ["N", 0.6644, 0.162, 0.0141], ["N", 0.8318, 0.4975, 0.0116], ["N", 0.994, 0.8276, 0.0143], ["N", 0.9979, 0.3285, 0.014], ["Ga", 0.1663, 0.6658, 0.0565], ["Ga", 0.3333, 0.9997, 0.056], ["Ga", 0.1663, 0.1655, 0.0562], ["Ga", 0.3326, 0.4992, 0.0562], ["Ga", 0.5003, 0.833, 0.0566], ["Ga", 0.4996, 0.3322, 0.0564], ["Ga", 0.6672, 0.6668, 0.0563], ["Ga", 0.8337, 0.999, 0.0554], ["Ga", 0.6664, 0.1661, 0.0563], ["Ga", 0.8334, 0.5005, 0.0553], ["Ga", 0.9986, 0.8326, 0.0561], ["Ga", 1.0, 0.3329, 0.0562], ["N", 0.0, 0.5, 0.0704], ["N", 0.1667, 0.8333, 0.0704], ["N", 0.0, 0.0, 0.0704], ["N", 0.1667, 0.3333, 0.0704], ["N", 0.3333, 0.6667, 0.0704], ["N", 0.3333, 0.1667, 0.0704], ["N", 0.5, 0.5, 0.0704], ["N", 0.6667, 0.8333, 0.0704], ["N", 0.5, 0.0, 0.0704], ["N", 0.6667, 0.3333, 0.0704], ["N", 0.8333, 0.6667, 0.0704], ["N", 0.8333, 0.1667, 0.0704], ["Ga", 0.0, 0.5, 0.113], ["Ga", 0.1667, 0.8333, 0.113], ["Ga", 0.0, 0.0, 0.113], ["Ga", 0.1667, 0.3333, 0.113], ["Ga", 0.3333, 0.6667, 0.113], ["Ga", 0.3333, 0.1667, 0.113], ["Ga", 0.5, 0.5, 0.113], ["Ga", 0.6667, 0.8333, 0.113], ["Ga", 0.5, 0.0, 0.113], ["Ga", 0.6667, 0.3333, 0.113], ["Ga", 0.8333, 0.6667, 0.113], ["Ga", 0.8333, 0.1667, 0.113], ["N", 0.1667, 0.6667, 0.1269], ["N", 0.3333, 1.0, 0.1269], ["N", 0.1667, 0.1667, 0.1269], ["N", 0.3333, 0.5, 0.1269], ["N", 0.5, 0.8333, 0.1269], ["N", 0.5, 0.3333, 0.1269], ["N", 0.6667, 0.6667, 0.1269], ["N", 0.8333, 1.0, 0.1269], ["N", 0.6667, 0.1667, 0.1269], ["N", 0.8333, 0.5, 0.1269], ["N", 0.0, 0.8333, 0.1269], ["N", 1.0, 0.3333, 0.1269], ["Ga", 0.1667, 0.6667, 0.1695], ["Ga", 0.3333, 1.0, 0.1695], ["Ga", 0.1667, 0.1667, 0.1695], ["Ga", 0.3333, 0.5, 0.1695], ["Ga", 0.5, 0.8333, 0.1695], ["Ga", 0.5, 0.3333, 0.1695], ["Ga", 0.6667, 0.6667, 0.1695], ["Ga", 0.8333, 1.0, 0.1695], ["Ga", 0.6667, 0.1667, 0.1695], ["Ga", 0.8333, 0.5, 0.1695], ["Ga", 0.0, 0.8333, 0.1695], ["Ga", 1.0, 0.3333, 0.1695], ["N", 0.0, 0.5, 0.1834], ["N", 0.1667, 0.8333, 0.1834], ["N", 0.0, 0.0, 0.1834], ["N", 0.1667, 0.3333, 0.1834], ["N", 0.3333, 0.6667, 0.1834], ["N", 0.3333, 0.1667, 0.1834], ["N", 0.5, 0.5, 0.1834], ["N", 0.6667, 0.8333, 0.1834], ["N", 0.5, 0.0, 0.1834], ["N", 0.6667, 0.3333, 0.1834], ["N", 0.8333, 0.6667, 0.1834], ["N", 0.8333, 0.1667, 0.1834], ["Ga", 0.0, 0.5, 0.2259], ["Ga", 0.1667, 0.8333, 0.2259], ["Ga", 0.0, 0.0, 0.2259], ["Ga", 0.1667, 0.3333, 0.2259], ["Ga", 0.3333, 0.6667, 0.2259], ["Ga", 0.3333, 0.1667, 0.2259], ["Ga", 0.5, 0.5, 0.2259], ["Ga", 0.6667, 0.8333, 0.2259], ["Ga", 0.5, 0.0, 0.2259], ["Ga", 0.6667, 0.3333, 0.2259], ["Ga", 0.8333, 0.6667, 0.2259], ["Ga", 0.8333, 0.1667, 0.2259], ["N", 0.1667, 0.6667, 0.2399], ["N", 0.3333, 1.0, 0.2399], ["N", 0.1667, 0.1667, 0.2399], ["N", 0.3333, 0.5, 0.2399], ["N", 0.5, 0.8333, 0.2399], ["N", 0.5, 0.3333, 0.2399], ["N", 0.6667, 0.6667, 0.2399], ["N", 0.8333, 1.0, 0.2399], ["N", 0.6667, 0.1667, 0.2399], ["N", 0.8333, 0.5, 0.2399], ["N", 0.0, 0.8333, 0.2399], ["N", 1.0, 0.3333, 0.2399], ["H", 0.3333, 1.0, 0.262], ["H", 0.1667, 0.1667, 0.262], ["H", 0.3333, 0.5, 0.262], ["H", 0.5, 0.8333, 0.262], ["H", 0.6667, 0.6667, 0.262], ["H", 0.6667, 0.1667, 0.262], ["H", 0.8333, 0.5, 0.262], ["H", 0.0, 0.8333, 0.262], ["H", 1.0, 0.3333, 0.262], ["O", 0.6962, 0.6261, 0.7624], ["O", 0.3597, 0.983, 0.8702], ["O", 0.3643, 0.1954, 0.862], ["Sn", 0.6702, 0.7811, 0.7714], ["Sn", 0.0026, 0.3095, 0.9348], ["Al", 0.0247, 0.2168, 0.7986], ["Al", 0.5138, 0.1574, 0.8704], ["O", 0.5105, 0.6862, 0.9165], ["O", 0.985, 0.8748, 0.8008], ["O", 0.5147, 0.1281, 0.6941], ["Sn", 0.7904, 0.3089, 0.7662], ["Al", 0.1644, 0.1472, 0.9375], ["O", 0.6523, 0.9979, 0.6894], ["Al", 0.3154, 0.8078, 0.8762], ["O", 0.684, 0.8303, 0.8126], ["O", 0.5059, 0.0, 0.6487], ["O", 0.8778, 0.1082, 0.819], ["Sn", 0.1837, 0.163, 0.6747], ["Al", 0.9431, 0.725, 0.8844], ["O", 0.3146, 0.3867, 0.7655], ["O", 0.2242, 0.6089, 0.7404], ["O", 0.1491, 0.0253, 0.908], ["O", 0.866, 0.547, 0.8746], ["O", 0.3335, 0.6863, 0.9609], ["O", 0.8258, 0.1827, 0.6489], ["Sn", 0.0539, 0.7567, 0.8219], ["O", 0.0281, 0.704, 0.9157], ["O", 0.2504, 0.5816, 0.8125], ["O", 0.3111, 0.3007, 0.9167], ["O", 0.8267, 0.847, 0.6945], ["O", 0.0334, 0.9877, 0.6531], ["O", 0.0138, 0.347, 0.7778], ["Al", 0.1937, 0.6785, 0.671], ["O", 0.6789, 0.3242, 0.6506], ["Al", 0.8173, 0.6162, 0.7406], ["Al", 0.6685, 0.1623, 0.6703], ["O", 0.102, 0.8325, 0.8624], ["O", 0.1695, 0.3166, 0.8232], ["O", 0.3271, 0.463, 0.8639], ["Sn", 0.8022, 0.0089, 0.7171], ["O", 0.665, 0.326, 0.8589], ["O", 0.1374, 0.2953, 0.6478], ["Al", 0.2617, 0.2123, 0.7712], ["Sn", 0.4934, 0.3244, 0.9357], ["O", 0.9026, 0.5678, 0.8126], ["Al", 0.3409, 0.4984, 0.6789], ["O", 0.0253, 0.4837, 0.9588], ["O", 0.9894, 0.1594, 0.6983], ["O", 0.3262, 0.1736, 0.9595], ["Sn", 0.1631, 0.663, 0.9371], ["Sn", 0.1525, 0.4674, 0.8505], ["Al", 0.4909, 0.8189, 0.9385], ["O", 0.2999, 0.3378, 0.6949], ["O", 0.8294, 0.3246, 0.6927], ["O", 0.5135, 0.9943, 0.8047], ["O", 0.4779, 0.6626, 0.6952], ["O", 0.0337, 0.9859, 0.9589], ["O", 0.7945, 0.9531, 0.8716], ["O", 0.8551, 0.4843, 0.7467], ["O", 0.3456, 0.6904, 0.6482], ["Sn", 0.0096, 0.8402, 0.694], ["Sn", 0.6556, 0.1439, 0.9355], ["O", 0.6292, 0.7956, 0.9599], ["O", 0.6376, 0.2977, 0.9596], ["Al", 0.9893, 0.8173, 0.9406], ["O", 0.634, 0.8098, 0.6493], ["O", 0.4853, 0.5152, 0.6527], ["O", 0.0131, 0.1539, 0.9144], ["Sn", 0.3637, 0.333, 0.835], ["O", 0.4252, 0.9469, 0.745], ["Al", 0.2109, 0.0217, 0.8728], ["O", 0.6177, 0.8468, 0.7351], ["Sn", 0.7369, 0.5186, 0.8389], ["Sn", 0.9982, 0.323, 0.6744], ["Al", 0.5631, 0.1018, 0.7292], ["O", 0.2295, 0.0427, 0.7585], ["O", 0.1379, 0.2828, 0.9607], ["O", 0.842, 0.7304, 0.8493], ["O", 0.3332, 0.14, 0.6503], ["O", 0.5146, 0.9796, 0.9604], ["O", 0.9987, 0.498, 0.6483], ["Sn", 0.3697, 0.4944, 0.9069], ["Sn", 0.41, 0.7671, 0.732], ["O", 0.8017, 0.6402, 0.6497], ["Sn", 0.2228, 0.4944, 0.7726], ["O", 0.5818, 0.5045, 0.9112], ["O", 0.0809, 0.1294, 0.7766], ["O", 0.1671, 0.4778, 0.9106], ["O", 0.5624, 0.2088, 0.7582], ["Al", 0.0264, 0.9481, 0.7644], ["O", 0.5362, 0.1943, 0.9092], ["O", 0.8322, 0.2965, 0.9116], ["O", 0.2431, 0.8377, 0.8029], ["O", 0.4673, 0.814, 0.8572], ["O", 0.5537, 0.4865, 0.8263], ["O", 0.8613, 0.9448, 0.7539], ["O", 0.516, 0.4954, 0.962], ["O", 0.7408, 0.5702, 0.703], ["Al", 0.6319, 0.9438, 0.8755], ["O", 0.3534, 0.8196, 0.6924], ["O", 0.1805, 0.6543, 0.8594], ["O", 0.9376, 0.3425, 0.8546], ["O", 0.1803, 0.5081, 0.6838], ["O", 0.4508, 0.7129, 0.7764], ["O", 0.2035, 0.0044, 0.6959], ["O", 0.7428, 0.1434, 0.7387], ["Al", 0.6389, 0.6515, 0.9406], ["O", 0.332, 0.7875, 0.9132], ["Sn", 0.4086, 0.7919, 0.8139], ["Al", 0.3526, 0.0058, 0.6725], ["Al", 0.7894, 0.1927, 0.8339], ["Sn", 0.6588, 0.6709, 0.6764], ["O", 0.8271, 0.1767, 0.9598], ["Al", 0.5039, 0.8415, 0.6682], ["Sn", 0.8687, 0.9182, 0.8337], ["O", 0.6107, 0.9653, 0.9126], ["O", 0.2137, 0.8399, 0.651], ["O", 0.7497, 0.2733, 0.8066], ["O", 0.0261, 0.6687, 0.6879], ["O", 0.3566, 0.2029, 0.8016], ["O", 0.9759, 0.795, 0.7381], ["O", 0.1229, 0.7937, 0.9626], ["Al", 0.9626, 0.0025, 0.8935], ["Al", 0.8262, 0.3756, 0.8792], ["O", 0.815, 0.6919, 0.9577], ["Sn", 0.8334, 0.4949, 0.6744], ["Sn", 0.393, 0.0448, 0.7815], ["O", 0.8932, 0.8264, 0.9073], ["O", 0.654, 0.1014, 0.86], ["O", 0.0505, 0.0326, 0.8577]]}, "structure_after_r2scan": {"lattice_angstrom": [[9.567, 5.524, 0.0], [-9.567, 5.524, 0.0], [0.0, 0.0, 45.98]], "sites_fractional": [["Ga", 0.0008, 0.5019, 0.6082], ["Ga", 0.1735, 0.8372, 0.6117], ["Ga", 0.0049, 0.9993, 0.6134], ["Ga", 0.1643, 0.3309, 0.6081], ["Ga", 0.3357, 0.6706, 0.6091], ["Ga", 0.3371, 0.1668, 0.6104], ["Ga", 0.4986, 0.5032, 0.6125], ["Ga", 0.6663, 0.8346, 0.6097], ["Ga", 0.5008, 0.0017, 0.6081], ["Ga", 0.668, 0.3349, 0.6106], ["Ga", 0.8314, 0.6665, 0.6093], ["Ga", 0.834, 0.1689, 0.6098], ["N", 0.168, 0.6694, 0.5959], ["N", 0.3348, 0.0016, 0.5954], ["N", 0.1682, 0.1645, 0.5967], ["N", 0.3328, 0.5004, 0.5967], ["N", 0.5024, 0.8361, 0.595], ["N", 0.5016, 0.338, 0.5976], ["N", 0.6649, 0.6669, 0.5964], ["N", 0.8383, 0.0012, 0.598], ["N", 0.6676, 0.169, 0.5956], ["N", 0.833, 0.5013, 0.5959], ["N", 0.0026, 0.8331, 0.5979], ["N", 1.0, 0.3345, 0.5953], ["Ga", 0.1671, 0.6677, 0.5537], ["Ga", 0.3331, 1.0, 0.5535], ["Ga", 0.1666, 0.1654, 0.5541], ["Ga", 0.3339, 0.5002, 0.554], ["Ga", 0.5005, 0.8338, 0.5532], ["Ga", 0.5002, 0.3343, 0.5545], ["Ga", 0.6658, 0.6662, 0.5539], ["Ga", 0.8347, 0.0002, 0.5546], ["Ga", 0.6669, 0.1673, 0.5535], ["Ga", 0.8329, 0.4999, 0.5536], ["Ga", 0.0009, 0.8338, 0.5546], ["Ga", 0.9998, 0.3334, 0.5532], ["N", 0.0, 0.5, 0.5398], ["N", 0.1667, 0.8333, 0.5398], ["N", 0.0, 0.0, 0.5398], ["N", 0.1667, 0.3333, 0.5398], ["N", 0.3333, 0.6667, 0.5398], ["N", 0.3333, 0.1667, 0.5398], ["N", 0.5, 0.5, 0.5398], ["N", 0.6667, 0.8333, 0.5398], ["N", 0.5, 0.0, 0.5398], ["N", 0.6667, 0.3333, 0.5398], ["N", 0.8333, 0.6667, 0.5398], ["N", 0.8333, 0.1667, 0.5398], ["Ga", 0.0, 0.5, 0.4972], ["Ga", 0.1667, 0.8333, 0.4972], ["Ga", 0.0, 0.0, 0.4972], ["Ga", 0.1667, 0.3333, 0.4972], ["Ga", 0.3333, 0.6667, 0.4972], ["Ga", 0.3333, 0.1667, 0.4972], ["Ga", 0.5, 0.5, 0.4972], ["Ga", 0.6667, 0.8333, 0.4972], ["Ga", 0.5, 0.0, 0.4972], ["Ga", 0.6667, 0.3333, 0.4972], ["Ga", 0.8333, 0.6667, 0.4972], ["Ga", 0.8333, 0.1667, 0.4972], ["N", 0.1667, 0.6667, 0.4833], ["N", 0.3333, 1.0, 0.4833], ["N", 0.1667, 0.1667, 0.4833], ["N", 0.3333, 0.5, 0.4833], ["N", 0.5, 0.8333, 0.4833], ["N", 0.5, 0.3333, 0.4833], ["N", 0.6667, 0.6667, 0.4833], ["N", 0.8333, 1.0, 0.4833], ["N", 0.6667, 0.1667, 0.4833], ["N", 0.8333, 0.5, 0.4833], ["N", 0.0, 0.8333, 0.4833], ["N", 1.0, 0.3333, 0.4833], ["Ga", 0.1667, 0.6667, 0.4408], ["Ga", 0.3333, 1.0, 0.4408], ["Ga", 0.1667, 0.1667, 0.4408], ["Ga", 0.3333, 0.5, 0.4408], ["Ga", 0.5, 0.8333, 0.4408], ["Ga", 0.5, 0.3333, 0.4408], ["Ga", 0.6667, 0.6667, 0.4408], ["Ga", 0.8333, 1.0, 0.4408], ["Ga", 0.6667, 0.1667, 0.4408], ["Ga", 0.8333, 0.5, 0.4408], ["Ga", 0.0, 0.8333, 0.4408], ["Ga", 1.0, 0.3333, 0.4408], ["N", 0.0, 0.5, 0.4268], ["N", 0.1667, 0.8333, 0.4268], ["N", 0.0, 0.0, 0.4268], ["N", 0.1667, 0.3333, 0.4268], ["N", 0.3333, 0.6667, 0.4268], ["N", 0.3333, 0.1667, 0.4268], ["N", 0.5, 0.5, 0.4268], ["N", 0.6667, 0.8333, 0.4268], ["N", 0.5, 0.0, 0.4268], ["N", 0.6667, 0.3333, 0.4268], ["N", 0.8333, 0.6667, 0.4268], ["N", 0.8333, 0.1667, 0.4268], ["Ga", 0.0, 0.5, 0.3843], ["Ga", 0.1667, 0.8333, 0.3843], ["Ga", 0.0, 0.0, 0.3843], ["Ga", 0.1667, 0.3333, 0.3843], ["Ga", 0.3333, 0.6667, 0.3843], ["Ga", 0.3333, 0.1667, 0.3843], ["Ga", 0.5, 0.5, 0.3843], ["Ga", 0.6667, 0.8333, 0.3843], ["Ga", 0.5, 0.0, 0.3843], ["Ga", 0.6667, 0.3333, 0.3843], ["Ga", 0.8333, 0.6667, 0.3843], ["Ga", 0.8333, 0.1667, 0.3843], ["N", 0.1667, 0.6667, 0.3704], ["N", 0.3333, 1.0, 0.3704], ["N", 0.1667, 0.1667, 0.3704], ["N", 0.3333, 0.5, 0.3704], ["N", 0.5, 0.8333, 0.3704], ["N", 0.5, 0.3333, 0.3704], ["N", 0.6667, 0.6667, 0.3704], ["N", 0.8333, 1.0, 0.3704], ["N", 0.6667, 0.1667, 0.3704], ["N", 0.8333, 0.5, 0.3704], ["N", 0.0, 0.8333, 0.3704], ["N", 1.0, 0.3333, 0.3704], ["H", 0.3333, 1.0, 0.3482], ["H", 0.1667, 0.1667, 0.3482], ["H", 0.3333, 0.5, 0.3482], ["H", 0.5, 0.8333, 0.3482], ["H", 0.6667, 0.6667, 0.3482], ["H", 0.6667, 0.1667, 0.3482], ["H", 0.8333, 0.5, 0.3482], ["H", 0.0, 0.8333, 0.3482], ["H", 1.0, 0.3333, 0.3482], ["Ga", 0.002, 0.4993, 0.9997], ["Ga", 0.1626, 0.8309, 0.0017], ["Ga", 0.0037, 0.9993, 0.9982], ["Ga", 0.1646, 0.3285, 0.0004], ["Ga", 0.3341, 0.6686, 0.0007], ["Ga", 0.3323, 0.1662, 0.9995], ["Ga", 0.4997, 0.4997, 0.002], ["Ga", 0.6641, 0.8314, 0.9993], ["Ga", 0.4998, 0.9972, 0.0002], ["Ga", 0.664, 0.331, 0.0003], ["Ga", 0.8294, 0.6695, 0.9981], ["Ga", 0.8324, 0.1664, 0.0002], ["N", 0.1656, 0.6646, 0.0146], ["N", 0.333, 0.9992, 0.0132], ["N", 0.1665, 0.1641, 0.0144], ["N", 0.3304, 0.4985, 0.0135], ["N", 0.5005, 0.8331, 0.0149], ["N", 0.4989, 0.3314, 0.0145], ["N", 0.6663, 0.6674, 0.0147], ["N", 0.8347, 0.9994, 0.0121], ["N", 0.6659, 0.1658, 0.0141], ["N", 0.8333, 0.5014, 0.0116], ["N", 0.9954, 0.8316, 0.0143], ["N", 0.9991, 0.3324, 0.014], ["Ga", 0.1665, 0.6662, 0.0566], ["Ga", 0.3336, 0.0003, 0.056], ["Ga", 0.1664, 0.1658, 0.0563], ["Ga", 0.3326, 0.4998, 0.0562], ["Ga", 0.5004, 0.8334, 0.0566], ["Ga", 0.4996, 0.3326, 0.0566], ["Ga", 0.6674, 0.6674, 0.0565], ["Ga", 0.8339, 0.9996, 0.0554], ["Ga", 0.6666, 0.1664, 0.0564], ["Ga", 0.8336, 0.501, 0.0554], ["Ga", 0.9986, 0.8331, 0.0562], ["Ga", 1.0, 0.3333, 0.0564], ["N", 0.0, 0.5, 0.0704], ["N", 0.1667, 0.8333, 0.0704], ["N", 0.0, 0.0, 0.0704], ["N", 0.1667, 0.3333, 0.0704], ["N", 0.3333, 0.6667, 0.0704], ["N", 0.3333, 0.1667, 0.0704], ["N", 0.5, 0.5, 0.0704], ["N", 0.6667, 0.8333, 0.0704], ["N", 0.5, 0.0, 0.0704], ["N", 0.6667, 0.3333, 0.0704], ["N", 0.8333, 0.6667, 0.0704], ["N", 0.8333, 0.1667, 0.0704], ["Ga", 0.0, 0.5, 0.113], ["Ga", 0.1667, 0.8333, 0.113], ["Ga", 0.0, 0.0, 0.113], ["Ga", 0.1667, 0.3333, 0.113], ["Ga", 0.3333, 0.6667, 0.113], ["Ga", 0.3333, 0.1667, 0.113], ["Ga", 0.5, 0.5, 0.113], ["Ga", 0.6667, 0.8333, 0.113], ["Ga", 0.5, 0.0, 0.113], ["Ga", 0.6667, 0.3333, 0.113], ["Ga", 0.8333, 0.6667, 0.113], ["Ga", 0.8333, 0.1667, 0.113], ["N", 0.1667, 0.6667, 0.1269], ["N", 0.3333, 1.0, 0.1269], ["N", 0.1667, 0.1667, 0.1269], ["N", 0.3333, 0.5, 0.1269], ["N", 0.5, 0.8333, 0.1269], ["N", 0.5, 0.3333, 0.1269], ["N", 0.6667, 0.6667, 0.1269], ["N", 0.8333, 1.0, 0.1269], ["N", 0.6667, 0.1667, 0.1269], ["N", 0.8333, 0.5, 0.1269], ["N", 0.0, 0.8333, 0.1269], ["N", 1.0, 0.3333, 0.1269], ["Ga", 0.1667, 0.6667, 0.1695], ["Ga", 0.3333, 1.0, 0.1695], ["Ga", 0.1667, 0.1667, 0.1695], ["Ga", 0.3333, 0.5, 0.1695], ["Ga", 0.5, 0.8333, 0.1695], ["Ga", 0.5, 0.3333, 0.1695], ["Ga", 0.6667, 0.6667, 0.1695], ["Ga", 0.8333, 1.0, 0.1695], ["Ga", 0.6667, 0.1667, 0.1695], ["Ga", 0.8333, 0.5, 0.1695], ["Ga", 0.0, 0.8333, 0.1695], ["Ga", 1.0, 0.3333, 0.1695], ["N", 0.0, 0.5, 0.1834], ["N", 0.1667, 0.8333, 0.1834], ["N", 0.0, 0.0, 0.1834], ["N", 0.1667, 0.3333, 0.1834], ["N", 0.3333, 0.6667, 0.1834], ["N", 0.3333, 0.1667, 0.1834], ["N", 0.5, 0.5, 0.1834], ["N", 0.6667, 0.8333, 0.1834], ["N", 0.5, 0.0, 0.1834], ["N", 0.6667, 0.3333, 0.1834], ["N", 0.8333, 0.6667, 0.1834], ["N", 0.8333, 0.1667, 0.1834], ["Ga", 0.0, 0.5, 0.2259], ["Ga", 0.1667, 0.8333, 0.2259], ["Ga", 0.0, 0.0, 0.2259], ["Ga", 0.1667, 0.3333, 0.2259], ["Ga", 0.3333, 0.6667, 0.2259], ["Ga", 0.3333, 0.1667, 0.2259], ["Ga", 0.5, 0.5, 0.2259], ["Ga", 0.6667, 0.8333, 0.2259], ["Ga", 0.5, 0.0, 0.2259], ["Ga", 0.6667, 0.3333, 0.2259], ["Ga", 0.8333, 0.6667, 0.2259], ["Ga", 0.8333, 0.1667, 0.2259], ["N", 0.1667, 0.6667, 0.2399], ["N", 0.3333, 1.0, 0.2399], ["N", 0.1667, 0.1667, 0.2399], ["N", 0.3333, 0.5, 0.2399], ["N", 0.5, 0.8333, 0.2399], ["N", 0.5, 0.3333, 0.2399], ["N", 0.6667, 0.6667, 0.2399], ["N", 0.8333, 1.0, 0.2399], ["N", 0.6667, 0.1667, 0.2399], ["N", 0.8333, 0.5, 0.2399], ["N", 0.0, 0.8333, 0.2399], ["N", 1.0, 0.3333, 0.2399], ["H", 0.3333, 1.0, 0.262], ["H", 0.1667, 0.1667, 0.262], ["H", 0.3333, 0.5, 0.262], ["H", 0.5, 0.8333, 0.262], ["H", 0.6667, 0.6667, 0.262], ["H", 0.6667, 0.1667, 0.262], ["H", 0.8333, 0.5, 0.262], ["H", 0.0, 0.8333, 0.262], ["H", 1.0, 0.3333, 0.262], ["O", 0.7077, 0.6448, 0.7632], ["O", 0.369, 0.9998, 0.8704], ["O", 0.3723, 0.2121, 0.8615], ["Sn", 0.679, 0.7987, 0.7715], ["Sn", 0.0069, 0.3208, 0.9351], ["Al", 0.0334, 0.235, 0.7976], ["Al", 0.522, 0.1739, 0.8702], ["O", 0.5148, 0.6979, 0.9164], ["O", 0.9956, 0.8967, 0.8001], ["O", 0.5193, 0.139, 0.6939], ["Sn", 0.7998, 0.3263, 0.7655], ["Al", 0.1689, 0.1588, 0.9378], ["O", 0.6555, 0.0081, 0.6894], ["Al", 0.3243, 0.8244, 0.8766], ["O", 0.6949, 0.8489, 0.8125], ["O", 0.5084, 0.0075, 0.6487], ["O", 0.888, 0.1276, 0.8186], ["Sn", 0.191, 0.1753, 0.6745], ["Al", 0.9545, 0.7413, 0.8842], ["O", 0.3256, 0.4085, 0.7654], ["O", 0.2324, 0.6289, 0.7409], ["O", 0.1572, 0.0431, 0.9073], ["O", 0.873, 0.5629, 0.8745], ["O", 0.3384, 0.6978, 0.9611], ["O", 0.8299, 0.1921, 0.6492], ["Sn", 0.059, 0.7761, 0.8214], ["O", 0.0357, 0.7169, 0.9155], ["O", 0.2538, 0.6011, 0.8122], ["O", 0.3163, 0.3151, 0.9172], ["O", 0.8282, 0.8566, 0.6945], ["O", 0.0362, 0.9963, 0.6538], ["O", 0.0219, 0.3659, 0.7773], ["Al", 0.1943, 0.6868, 0.671], ["O", 0.6829, 0.333, 0.6507], ["Al", 0.8254, 0.6341, 0.7403], ["Al", 0.6714, 0.1711, 0.67], ["O", 0.1124, 0.8492, 0.862], ["O", 0.1776, 0.3355, 0.8222], ["O", 0.3313, 0.476, 0.8638], ["Sn", 0.807, 0.0213, 0.7166], ["O", 0.6726, 0.342, 0.8586], ["O", 0.1418, 0.3052, 0.6482], ["Al", 0.272, 0.2329, 0.7702], ["Sn", 0.4978, 0.3363, 0.9358], ["O", 0.9105, 0.5855, 0.8121], ["Al", 0.344, 0.5102, 0.6789], ["O", 0.0312, 0.4935, 0.9591], ["O", 0.9946, 0.1716, 0.6986], ["O", 0.3302, 0.1849, 0.9595], ["Sn", 0.1688, 0.6734, 0.9371], ["Sn", 0.1594, 0.4841, 0.8498], ["Al", 0.4965, 0.8309, 0.9386], ["O", 0.304, 0.3496, 0.6953], ["O", 0.8342, 0.3363, 0.6931], ["O", 0.5207, 0.0152, 0.8051], ["O", 0.4815, 0.676, 0.6951], ["O", 0.0399, 0.9942, 0.9588], ["O", 0.8036, 0.9682, 0.8716], ["O", 0.864, 0.5028, 0.7468], ["O", 0.3463, 0.6964, 0.6486], ["Sn", 0.0139, 0.854, 0.6925], ["Sn", 0.6604, 0.1562, 0.9355], ["O", 0.6326, 0.804, 0.96], ["O", 0.6388, 0.305, 0.96], ["Al", 0.9918, 0.8244, 0.941], ["O", 0.6371, 0.8188, 0.6495], ["O", 0.4876, 0.5244, 0.653], ["O", 0.0178, 0.1662, 0.9146], ["Sn", 0.3711, 0.3501, 0.8347], ["O", 0.435, 0.9635, 0.7453], ["Al", 0.2205, 0.0391, 0.8724], ["O", 0.6241, 0.8584, 0.7349], ["Sn", 0.7457, 0.5355, 0.8388], ["Sn", 0.0022, 0.3338, 0.6743], ["Al", 0.5706, 0.1187, 0.729], ["O", 0.2392, 0.0618, 0.7582], ["O", 0.1394, 0.29, 0.961], ["O", 0.8541, 0.7488, 0.8485], ["O", 0.3369, 0.1484, 0.6504], ["O", 0.5216, 0.9899, 0.9604], ["O", 0.0042, 0.5095, 0.6487], ["Sn", 0.3735, 0.5073, 0.9069], ["Sn", 0.4179, 0.7842, 0.7317], ["O", 0.804, 0.6487, 0.6499], ["Sn", 0.2312, 0.5134, 0.7727], ["O", 0.5878, 0.517, 0.9116], ["O", 0.0907, 0.1499, 0.7752], ["O", 0.1727, 0.4907, 0.9113], ["O", 0.5704, 0.2267, 0.7578], ["Al", 0.0353, 0.9672, 0.7634], ["O", 0.543, 0.2091, 0.9089], ["O", 0.8383, 0.3107, 0.9115], ["O", 0.2506, 0.8574, 0.8033], ["O", 0.4758, 0.8319, 0.8569], ["O", 0.5618, 0.5056, 0.8277], ["O", 0.8689, 0.9632, 0.7538], ["O", 0.5215, 0.5045, 0.9625], ["O", 0.7425, 0.5802, 0.7032], ["Al", 0.6419, 0.9609, 0.8753], ["O", 0.3565, 0.8322, 0.6923], ["O", 0.1902, 0.6688, 0.8606], ["O", 0.9451, 0.3595, 0.8544], ["O", 0.1828, 0.5179, 0.6849], ["O", 0.4605, 0.733, 0.7773], ["O", 0.2085, 0.0165, 0.6962], ["O", 0.7489, 0.1572, 0.7388], ["Al", 0.6424, 0.6606, 0.9409], ["O", 0.3388, 0.8022, 0.9136], ["Sn", 0.4147, 0.8123, 0.8139], ["Al", 0.3565, 0.0134, 0.6726], ["Al", 0.7978, 0.2106, 0.8334], ["Sn", 0.6617, 0.6804, 0.6762], ["O", 0.8309, 0.1888, 0.9599], ["Al", 0.506, 0.8489, 0.6681], ["Sn", 0.8786, 0.9378, 0.8334], ["O", 0.6169, 0.9786, 0.9123], ["O", 0.2144, 0.8477, 0.6512], ["O", 0.7594, 0.2921, 0.8061], ["O", 0.0274, 0.6796, 0.688], ["O", 0.3659, 0.2236, 0.8009], ["O", 0.9831, 0.8135, 0.7372], ["O", 0.1238, 0.7987, 0.963], ["Al", 0.9737, 0.0177, 0.8934], ["Al", 0.8332, 0.391, 0.8793], ["O", 0.8183, 0.7011, 0.9578], ["Sn", 0.8361, 0.5047, 0.6745], ["Sn", 0.4012, 0.0638, 0.7811], ["O", 0.9032, 0.8407, 0.907], ["O", 0.6643, 0.1183, 0.8598], ["O", 0.0601, 0.0499, 0.8572]]}, "definitions": "The barrier for holes is the channel's valence edge less the insulator's, and that for electrons is the insulator's conduction edge less the channel's. By our own rule, the glass's valence edge passes over one filled level for every 20 anions, which in oxides usually puts it 0.2 to 0.7 eV under the highest, and with nitrogen can put it further. Its conduction edge passes over up to as many empty levels that are spread over fewer than ten atoms.", "run_times": ["r²SCAN and HSE06 on the channel's crystal (4 atoms): 11 s on 16 vCPUs (Intel Xeon).", "melt, quench and vibrations of the glass with PET-MAD, 6 runs (121 atoms): 2,527 to 3,013 s each on 4 vCPUs (AMD EPYC).", "r²SCAN relaxation of the glass in the DFT code, 6 runs (121 atoms): 102 to 208 s each on 16 vCPUs (AMD EPYC, Intel Xeon).", "levels of the glass in the DFT code, once with HSE06 and twice with dielectric-dependent PBE0, 6 runs (121 atoms): 276 to 430 s each on 16 vCPUs (AMD EPYC, Intel Xeon).", "melt and quench of the insulator on the channel with PET-MAD, 10 runs (298 atoms): 1,050 to 1,545 s each on 16 vCPUs (AMD EPYC).", "r²SCAN relaxation of the stack in the DFT code, 10 runs (388 atoms): 325 to 689 s each on 16 vCPUs (AMD EPYC, Intel Xeon)."]}